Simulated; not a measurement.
{"formula": "TiV2Au", "space_group": "P4_2/mmc", "property": "relaxed structure and formation energy", "method": {"name": "r²SCAN", "program": "our DFT code", "known_error": "On magnetic metals in our tests, it missed measured formation enthalpies by 0.08 eV per atom and volumes by 2% on average. Its competing phases and elements may have used any of our builds. Put on one zero, their energies agreed within 0.13 meV per atom in nine of ten, but about one magnetic run in fifty ended in another state."}, "notes": ["A learned potential took the relaxation's first steps, and DFT finished it. No distortion of lower symmetry was looked for, except any that an order of spins or orbitals brings, so the crystal may be unstable against one.", "The values with spin–orbit coupling rest on a further run, with no atom moved and the spins started along c. All the others leave it out. In our tests on six compounds, our DFT code and VASP differed by 0.01 eV per atom on average in the coupling's effect on the formation energy.", "The hull is built from a list of measured and predicted phases of these elements, in the same method. Most of those were relaxed by a learned potential and then loosely by DFT, which in a few left the potential's cell as it was.", "In our tests the cohesive energies of 22 transition metals missed by 0.4 eV per atom on average, and a compound carries its elements' errors in proportion.", "The states at the Fermi level are averaged over about 0.1 eV.", "The formation energy is relative to ω-Ti (lower in r²SCAN than its usual form), bcc V and fcc Au.", "Our list of phases has no other structure of this formula, so none was compared.", "r²SCAN can give a metal moments that are too large, or that the real one lacks, and can choose the wrong order."], "structure": {"cell": {"a": 4.948, "c": 4.99}, "sites": [["Ti", "2e", 0, 0, 0.25], ["V", "4k", 0.249, 0.5, 0.5], ["Au", "2c", 0, 0.5, 0]], "relaxed_in": "r²SCAN", "before_relaxation": {"source": "a calculated one from the Open Quantum Materials Database", "space_group": "P4_2/mmc", "cell": {"a": 4.909, "c": 4.926}, "sites": [["Ti", "2e", 0, 0, 0.25], ["V", "4k", 0.2505, 0.5, 0.5], ["Au", "2c", 0, 0.5, 0]]}}, "values": {"formation_energy_eV_per_atom": -0.225, "energy_above_hull_meV_per_atom": 14, "cohesive_energy_eV_per_atom": 4.59, "band_gap_eV": 0.0, "states_at_fermi_level_per_eV_per_atom": 0.93, "unenhanced_sommerfeld_coefficient_mJ_per_K2_per_mol_of_atoms": 2.18, "density_g_per_cm3": 9.43, "volume_Å3_per_atom": 15.27, "magnetic_order": "antiferromagnetic", "kind_of_order_is_decided_in_this_method": true, "net_moment_μB_per_formula_unit": 0.0, "formation_energy_with_spin_orbit_eV_per_atom": -0.261, "band_gap_with_spin_orbit_eV": 0.0, "states_at_fermi_level_with_spin_orbit_per_eV_per_atom": 0.93, "dimensions_of_bonding": 3, "is_polar": false, "nearest_neighbours_Å": {"V–V": 2.46, "Ti–Ti": 2.5, "V–Au": 2.77}, "neighbours": {"Ti": "2 Ti at 2.50 Å (180° apart), 4 Au at 2.77 Å and 8 V at 3.03 Å", "V": "6 V (1 at 2.46, 1 at 2.48 and 4 at 3.05 Å), 4 Au (2 at 2.77 and 2 at 2.78 Å) and 4 Ti at 3.03 Å", "Au": "8 V (4 at 2.77 and 4 at 2.78 Å) and 4 Ti at 2.77 Å [icosahedron]"}, "lowest_mixture_of_other_formulas": [{"formula": "TiAu", "space_group": "Pmma", "share_of_atoms": 0.5, "formation_energy_eV_per_atom": -0.478, "structure_is_from": "the Materials Project"}, {"formula": "V", "share_of_atoms": 0.5}], "energy_above_that_mixture_meV_per_atom": 14}, "run_times": {"relaxation_and_ground_state": ["The learned potential PET-OMat, first guess at the structure, which DFT may not use (8 atoms): 7 s on 4 vCPUs (AMD EPYC).", "Our DFT code, r²SCAN single point, 18 runs: from 6 s (8 atoms, 5×5×5 k-mesh, spin-polarised) to 2.2 min (8 atoms, 360 k-points, spin-polarised, light settings) on 4 vCPUs (Intel Xeon), summing to 10 min.", "Our DFT code, r²SCAN single point, 2 runs (spin-polarised): 19 s (16 atoms, 180 k-points, light settings) and 61 s (8 atoms, 700 k-points) on 16 vCPUs (Intel Xeon).", "Our DFT code, r²SCAN relaxation, 4 runs (8 atoms, 320 k-points, spin-polarised, 5 steps): 7 to 29 s each on 16 vCPUs, summing to 86 s.", "Our DFT code, r²SCAN single point with band energies (8 atoms, 700 k-points, bands at 301 k-points, spin-polarised): 37 s on 16 vCPUs (Intel Xeon).", "Our DFT code, r²SCAN single point with density of states (8 atoms, 6×6×6 k-mesh, 12×12×12 k-mesh for the density of states, spin-polarised): 20 s on 16 vCPUs (Intel Xeon).", "Our DFT code, r²SCAN+SOC single point with density of states (8 atoms, 6×6×6 k-mesh, 12×12×12 k-mesh for the density of states): 2.6 min on 16 vCPUs (Intel Xeon).", "Together these used 2.4 vCPU-hours."]}}